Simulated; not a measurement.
{"formula": "Ti2V", "space_group": "Cmmm", "property": "electric field gradients and quadrupole couplings", "method": {"name": "r²SCAN", "program": "dft", "known_error": "In our tests on 74 crystals, none a known magnet or with a U, 83 quadrupole couplings lay typically 10% from the measured ones, but small ones can be far off, and in four salts with nearly degenerate d orbitals Fe's Mössbauer splittings were mostly 1.6 to 3 times too large."}, "notes": ["The gradients are for atoms at rest. Vzz is the tensor's principal value of largest size. A coupling is the size of eQVzz/h, for the isotope's tabulated quadrupole moment Q (Stone, IAEA, INDC(NDS)-0833, 2021). A site's number counts its element's sites in the structure's order.", "The gradients are those of the magnetic state, whose order, uneven filling of the orbitals or slight distortion can give a site a gradient or an asymmetry that the structure's symmetry forbids. Where it makes a site's atoms differ, the largest is given. An NQR line leaves out the hyperfine field of that order, which would split it.", "The remaining notes are on the crystal's structure and ground state.", "r²SCAN can give a metal moments that are too large, or that the real one lacks, and can choose the wrong order.", "r²SCAN's large moments on V made several metals' volumes over 5% too large in our tests."], "caution": "Some of these results are doubtful; see the notes after them.", "values": {"sites": {"Ti1": {"Vzz_1e21_V_per_m2": -1.61, "asymmetry": 0.22, "isotope": "49Ti", "quadrupole_coupling_size_MHz": 9.63, "highest_NQR_line_MHz": 2.05}, "Ti2": {"Vzz_1e21_V_per_m2": -0.99, "asymmetry": 0.5, "isotope": "49Ti", "quadrupole_coupling_size_MHz": 5.89, "highest_NQR_line_MHz": 1.23}, "Ti3": {"Vzz_1e21_V_per_m2": -0.9, "asymmetry": 0.35, "isotope": "49Ti", "quadrupole_coupling_size_MHz": 5.37, "highest_NQR_line_MHz": 1.14}, "V": {"Vzz_1e21_V_per_m2": -0.96, "asymmetry": 0.11, "Vzz_axis": "along a", "isotope": "51V", "quadrupole_coupling_size_MHz": 1.21, "highest_NQR_line_MHz": 0.258}}}, "structure": {"cell": {"a": 4.524, "b": 9.785, "c": 4.491}, "sites": [["Ti", "2a", 0, 0, 0], ["Ti", "2c", 0.5, 0, 0.5], ["Ti", "4i", 0, 0.3251, 0], ["V", "4j", 0, 0.1656, 0.5]], "relaxed_in": "r²SCAN", "starting_structure": "a calculated one from the Open Quantum Materials Database"}, "ground_state": {"method": "r²SCAN", "program": "dft", "energy_above_hull_meV_per_atom": 43, "magnetic_order": "antiferromagnetic"}, "notes_on_the_results": {"notes": ["By Löwdin's projections, V's d orbitals hold 3.92 electrons, and dxy + dx²−y² − (dxz + dyz)/2 − dz² is −0.06, with z along the axis of Vzz. These counts move charge from anions to cations, so they compare only between sites with like neighbours, and to about 0.03 electron. A positive imbalance makes Vzz more positive, but uneven p orbitals, which aren't counted, often outweigh it.", "At Ti1, Ti2 and Ti3, a coarser mesh of k-points may change the gradient by up to a quarter, or by 0.04 × 10²¹ V/m² where it is small.", "The remaining notes are on the crystal's structure and ground state.", "The crystal's relaxation began in space group Pmmn with 12 atoms in the primitive cell, and ended within 0.03 Å of the higher symmetry of space group Cmmm."]}, "run_times": {"this_property": ["r²SCAN single point with electric field gradients, 2 runs (12 atoms, spin-polarised): 67 s (432 k-points) and 2.0 min (968 k-points) on 16 vCPUs (AMD EPYC).", "r²SCAN single point (12 atoms, 432 k-points, spin-polarised): 83 s on 16 vCPUs (AMD EPYC).", "Together these used 71 vCPU-minutes."]}}